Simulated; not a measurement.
{"formula": "CuCoV4O12", "space_group": "P1", "property": "refractive index and optical absorption", "method": {"name": "r²SCAN+U by independent particles, moved to HSE06's gap, without excitons, local fields, phonons or spin–orbit coupling", "program": "dft", "known_error": "We have no test on magnets, and in our tests on 54 other crystals with direct gaps over 1.2 eV, it missed the refractive index measured below the gap by 3% on average."}, "notes": ["The onsets share the error of HSE06's gap. In our tests on 44 magnetic insulators of 3d metals, HSE06 missed the measured gap, mostly an edge of absorption, by 0.7 eV on average, and was usually too wide.", "The remaining notes are on the crystal's structure and ground state.", "r²SCAN binds monovalent Cu in oxides too weakly against divalent Cu and the metal, by about 0.1 eV for each Cu atom in our test against measurement. So it makes Cu₂O unstable against CuO and Cu, though the real one is stable.", "r²SCAN+U can choose the wrong magnetic order, or give one to a crystal that really has none.", "With a U, an order of the d orbitals can distort a crystal far more than it really does."], "caution": "Some of these results are doubtful; see the notes after them.", "structure": {"cell": {"a": 5.845, "b": 6.562, "c": 6.577, "alpha": 83.76, "beta": 76.05, "gamma": 75.6}, "sites": [["Cu", "1a", 0, 0, 0], ["Co", "1a", 0.5035, 0.8359, 0.1631], ["V", "1a", 0.0143, 0.5289, 0.8769], ["V", "1a", 0.4853, 0.3073, 0.2942], ["V", "1a", 0.5182, 0.7083, 0.6917], ["V", "1a", 0.9916, 0.1203, 0.4715], ["O", "1a", 0.023, 0.2927, 0.9972], ["O", "1a", 0.1, 0.9509, 0.2739], ["O", "1a", 0.1917, 0.2873, 0.4383], ["O", "1a", 0.3063, 0.5448, 0.7362], ["O", "1a", 0.4227, 0.8832, 0.8756], ["O", "1a", 0.4676, 0.5412, 0.1719], ["O", "1a", 0.5276, 0.833, 0.4597], ["O", "1a", 0.5855, 0.1239, 0.1181], ["O", "1a", 0.6995, 0.2656, 0.4555], ["O", "1a", 0.8141, 0.5635, 0.7085], ["O", "1a", 0.9012, 0.7262, 0.0472], ["O", "1a", 0.983, 0.9986, 0.7068]], "relaxed_in": "r²SCAN+U (U = 2.3 eV on Co and 1 eV on V)", "starting_structure": "a calculated one from the Alexandria database"}, "values": {"refractive_index_at_long_wavelengths": 2.13, "electronic_permittivity": 4.52, "refractive_index_at_589_nm": 2.22, "refractive_index_at_589_nm_by_polarisation": {"at 9° from a": 2.09, "at 20° from b": 2.27, "at 25° from c": 2.28}, "birefringence_at_long_wavelengths": 0.161, "birefringence_at_589_nm": 0.183, "abbe_number": null, "onset_of_direct_absorption_at_1_per_μm_eV": 2.98, "onset_above_band_gap_eV": 0.27, "onset_of_direct_absorption_at_10_per_μm_eV": 4.15, "direct_absorption_at_589_nm_per_μm": 0, "efficiency_of_an_ideal_solar_cell_0.5_μm_thick_by_direct_absorption_percent": 4.4}, "ground_state": {"method": "r²SCAN+U", "program": "dft", "energy_above_hull_meV_per_atom": 9, "magnetic_order": "antiferromagnetic", "kind_of_order_is_decided_in_this_method": false}, "notes_on_the_results": {"notes": ["Every transition is moved up by 1.61 eV, which makes the least direct gap 2.71 eV, as in HSE06. That is also its band gap, to within 0.02 eV.", "The transition across r²SCAN+U's least direct gap is forbidden or nearly so: its Kane energy 2|p|²/m is under 0.01 eV. No transition at that point up to 3.0 eV higher has a mean Kane energy of 1 eV.", "Some polarisation reaches 1 per μm at 2.82 eV, and at 3.16 eV all of them do, a spread of 0.34 eV. The first polarisation lies at 28° from b and the last at 46° from b, 73° apart. In between, the strongest absorption falls back to 1.3 per μm, at 2.93 eV.", "Up to 10 eV, the mean ε₂, smoothed, has peaks of 0.24 at 3.1 eV, 6.1 at 6.1 eV and 4.5 at 9.3 eV.", "The mean index rises by 0.0761 from 656 to 486 nm, for an Abbe number of 16.0, which doesn't count, since the crystal absorbs at or near those wavelengths.", "Sunlight (AM1.5G) offers 3.9 mA/cm² above the band gap of 2.71 eV, of which a film 500 nm thick on a mirror, with no reflection at its front, absorbs 2.0. With only the radiative loss of a perfect absorber with that gap, a film's efficiency would be 4.4%. That is as uncertain as the absorption near the edge.", "The shift exceeds the gap that it corrects, so the strength of the absorption near the edge is uncertain. Where that absorption is strong, the index is uncertain too, even at long wavelengths. In a magnet one shift for all transitions is crude, and those within an ion's own shell, which colour many such crystals, are missing.", "The remaining notes are on the crystal's structure and ground state.", "The crystal's structure is within 0.1 Å of space group C2.", "The crystal's relaxation began in space group C2 with 18 atoms in the primitive cell, and didn't keep that symmetry.", "The magnetic order is undecided, since the lowest states are too close to rank with confidence.", "The gap depends on the order: in r²SCAN+U and on the same k-points, another state, with a net moment of 4.0 μB per formula unit, has a gap that is 0.08 eV narrower.", "The crystal has moments on Cu, which has no U, and in our tests on such compounds the gap in r²SCAN+U was typically a third of HSE06's."]}, "run_times": {"this_property": ["HSE06 single point with band energies (36 atoms, 24 k-points, bands at 4 k-points, spin-polarised): 3.0 min on 32 vCPUs (AMD EPYC).", "r²SCAN+U single point with independent-particle optics, 2 runs (36 atoms, 105 k-points, spin-polarised): 5.4 min (1 k-point for the optics, 96 empty bands) and 61 min (154 empty bands) on 16 vCPUs (AMD EPYC).", "Together these used 19 vCPU-hours."]}}